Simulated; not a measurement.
{"formula": "AgSbBr4", "space_group": "C2/c", "property": "refractive index and optical absorption", "method": {"name": "r²SCAN+rVV10 by independent particles, moved to HSE06's gap, without excitons, local fields, phonons or spin–orbit coupling", "program": "dft", "known_error": "In our tests on 54 crystals with direct gaps over 1.2 eV, it missed the refractive index measured below the gap by 3% on average, while Abbe numbers were about a quarter too high, and absorption near the edge was often only half the measured."}, "notes": ["Local fields would lower the index and the absorption most for light polarised perpendicular to its layers. In our tests on four layered semiconductors, that index less the one within the layers was 0.2 to 0.6 too high, so a large birefringence may be half the real one, and a small one many times too small or of the wrong sign. If p, d or f levels of Sb form a band edge, spin–orbit coupling mixes them, which can shrink the spread between polarisations.", "The onsets share the error of HSE06's gap. In our tests on 80 compounds of Cu or Ag, HSE06 missed the measured gap by 0.35 eV on average, and was usually too narrow.", "Coordinates of k are in the reciprocal axes of the conventional cell.", "The remaining notes are on the crystal's structure and ground state.", "r²SCAN+rVV10 puts Cu's and Ag's filled d levels too high, so such a compound's gap is typically 1 to 2 eV too narrow, and can close.", "With spin–orbit coupling a gap in r²SCAN+rVV10 is usually too narrow, so it needn't be nearer the real one than the gap without."], "caution": "Some of these results are doubtful; see the notes after them.", "values": {"refractive_index_at_long_wavelengths": 2.38, "electronic_permittivity": 5.65, "refractive_index_at_589_nm": 2.59, "refractive_index_at_589_nm_by_polarisation": {"along b": 2.38, "along a": 2.45, "perpendicular to the ab plane": 2.9}, "birefringence_at_long_wavelengths": 0.324, "birefringence_at_589_nm": 0.522, "abbe_number": 7.3, "onset_of_direct_absorption_at_1_per_μm_eV": 2.91, "onset_above_band_gap_eV": 0.14, "onset_of_direct_absorption_at_10_per_μm_eV": 3.22, "direct_absorption_at_589_nm_per_μm": 0, "efficiency_of_an_ideal_solar_cell_0.5_μm_thick_by_direct_absorption_percent": 5.3}, "structure": {"cell": {"a": 8.068, "b": 15.733, "c": 6.992, "beta": 125.28}, "sites": [["Ag", "4e", 0, 0.1716, 0.25], ["Sb", "4e", 0, 0.6687, 0.25], ["Br", "8f", 0.231, 0.3143, 0.2455], ["Br", "8f", 0.2473, 0.4432, 0.7701]], "relaxed_in": "r²SCAN+rVV10", "starting_structure": "a calculated one from the Alexandria database"}, "ground_state": {"method": "r²SCAN+rVV10", "program": "dft", "energy_above_hull_meV_per_atom": 15, "magnetic_order": "none"}, "notes_on_the_results": {"notes": ["Every transition is moved up by 0.53 eV, which makes the least direct gap 2.89 eV, as in HSE06. The band gap in HSE06 is 2.77 eV, and without phonons nothing is absorbed between the two.", "The transition across r²SCAN+rVV10's least direct gap, at the zone-boundary point k = (0, 1, 0), is allowed: its Kane energy 2|p|²/m is 1.64 eV, as a mean over polarisations.", "Some polarisation reaches 1 per μm at 2.89 eV, and at 3.30 eV all of them do, a spread of 0.41 eV. The first polarisation lies at 21° from c and the last along a, 78° apart.", "Up to 10 eV, the mean ε₂, smoothed by 0.1 eV, has peaks of 8.0 at 3.5 eV, 8.3 at 4.3 eV, 5.6 at 5.4 eV and 3.7 at 8.1 eV.", "Sunlight (AM1.5G) offers 3.4 mA/cm² above the band gap of 2.77 eV, of which a film 500 nm thick on a mirror, with no reflection at its front, absorbs 2.4 by direct transitions. With only the radiative loss of a perfect absorber with that gap, a film's efficiency would be 5.3%.", "Spin–orbit coupling, which is left out, narrows the least direct gap by 0.15 eV, and may move the onsets by as much. The Abbe number would be lower, with the edge so near to blue light."]}, "run_times": {"this_property": ["HSE06 single point with band energies (12 atoms, 36 k-points, bands at 5 k-points): 26 s on 16 vCPUs (Intel Xeon).", "r²SCAN+rVV10 single point with independent-particle optics (12 atoms, 48 k-points, 24-point k-mesh for the optics, 126 bands, k·p interpolation between the k-points): 36 s on 4 vCPUs (AMD EPYC).", "r²SCAN+rVV10 single point with independent-particle optics (12 atoms, 48 k-points, 1 k-point for the optics, 23 empty bands): 22 s on 4 vCPUs (AMD EPYC).", "Together these used 11 vCPU-minutes."]}}